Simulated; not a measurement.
{"material": "amorphous Al₀.₇Sr₀.₃O₁.₃₅ on 4H-SiC", "family": "amorphous insulators on GaN and silicon carbide", "design": {"channel": "4H-SiC", "host": "Al", "guest": "Sr", "share": 0.3, "nitrogen": 0}, "what": "one periodic stack of amorphous Al₀.₇Sr₀.₃O₁.₃₅ and 4H-SiC(0001), with two interfaces", "formula": "Al32Sr14C120H24O74Si120", "method": "Quenched from the melt with the learned potential PET-MAD, and partly relaxed in r²SCAN with the channel's inner planes held. The barriers use this stack's line-up, HSE06 edges for the channel, and dielectric-dependent PBE0 edges for the vibrating glass. The channel is two mirrored halves, whose backs are capped with hydrogen and face each other across a gap.", "check_against_measurements": {"summary": "Barriers for holes were compared with 18 photoemission values from three groups, mostly of simple oxides on GaN. A change of insulator within one group's values was 0.63 eV off, against 1.03 eV for predicting no change, but among the metal oxides alone it was hardly better than predicting no change. Barriers for electrons failed the same check (1.6 eV off, no better than no change), and oxynitrides, the interface's own dipole and the other properties are unchecked.", "properties": {"barrier for holes": {"bar": "missed, with an error in a change of 0.63 eV, where 0.5 was allowed and predicting no change gives 1.03", "least_change_taken_as_resolved": "0.65 eV"}}, "failed": {"barrier for electrons": "an error in a change of 1.63 eV, against a bar of 0.50 and 1.60 for predicting no change"}}, "known_limit": "Against 12 measured cases on GaN and SiC, ten of this method's conduction edges were within about 0.8 eV, as often high as low. MgO's was about 3 eV too low, and that of an oxide of Al and Ti 1.5 eV too high. So a change in the barrier for electrons between insulators was no better than predicting none.", "caveats": ["By our own rule, a cell is partly crystallised if its cations' strongest Bragg peak is over half a perfect crystal's. Glassy ones have 0.15 to 0.4 of it, and some lie between.", "The hybrid's gaps of these glasses can miss those of real films by about 2 eV either way. Silica's is 9.9 eV against a measured 8.9 (Afanas'ev and Stesmans, 2000), and MgO's barriers on GaN are 2.3 eV for holes and 0.1 for electrons, against a measured 1.2 and 2.8 (Supardan and colleagues, 2019)."], "against_photoemission": "This very pair wasn't compared. In the check's Al₂O₃ on 4H-SiC, the insulator's conduction edge over the channel's valence edge is 0.82 eV below one group's measured value, and the barrier for holes is 0.71 eV above one group's measured value. This design may miss by another amount.", "quench_ps": 13.8, "partly_crystallised": false, "strongest_bragg_peak_of_the_cations": 0.214, "barriers_ev": {"electrons": 0.957, "holes": 2.513}, "r2scan_gap_at_one_k_point_ev": 0.703, "largest_force_left_ev_angstrom": 0.284, "structure_from_learned_potential": {"lattice_angstrom": [[9.228, 5.328, 0.0], [-9.228, 5.328, 0.0], [0.0, 0.0, 47.075]], "sites_fractional": [["Si", 0.001, 0.5018, 0.5818], ["Si", 0.164, 0.8354, 0.5822], ["Si", 0.0013, 0.009, 0.5818], ["Si", 0.1668, 0.3353, 0.5813], ["Si", 0.3342, 0.673, 0.5828], ["Si", 0.3305, 0.1678, 0.5811], ["Si", 0.5012, 0.4985, 0.5837], ["Si", 0.6691, 0.8377, 0.5846], ["Si", 0.5001, 0.003, 0.5821], ["Si", 0.6694, 0.3361, 0.5833], ["Si", 0.8305, 0.6653, 0.5809], ["Si", 0.8352, 0.17, 0.5844], ["C", 0.1671, 0.6699, 0.5685], ["C", 0.332, 0.001, 0.5684], ["C", 0.1671, 0.1689, 0.5667], ["C", 0.3358, 0.5053, 0.5697], ["C", 0.5018, 0.8367, 0.569], ["C", 0.5013, 0.333, 0.5689], ["C", 0.6652, 0.6684, 0.5691], ["C", 0.8332, 0.003, 0.5691], ["C", 0.6671, 0.169, 0.5695], ["C", 0.8331, 0.5, 0.5677], ["C", 0.9987, 0.8373, 0.5693], ["C", 1.0, 0.3351, 0.5685], ["Si", 0.1669, 0.6672, 0.5288], ["Si", 0.3331, 0.0001, 0.5287], ["Si", 0.1665, 0.1675, 0.5279], ["Si", 0.3335, 0.5008, 0.5294], ["Si", 0.5007, 0.8338, 0.5292], ["Si", 0.5007, 0.3335, 0.5291], ["Si", 0.6659, 0.6671, 0.5293], ["Si", 0.8329, 0.0004, 0.5293], ["Si", 0.6669, 0.1672, 0.5294], ["Si", 0.8327, 0.4993, 0.5285], ["Si", 0.9998, 0.8343, 0.529], ["Si", 0.0001, 0.3331, 0.529], ["C", 0.1667, 0.5, 0.5154], ["C", 0.3333, 0.8333, 0.5154], ["C", 0.1667, 1.0, 0.5154], ["C", 0.3333, 0.3333, 0.5154], ["C", 0.5, 0.6667, 0.5154], ["C", 0.5, 0.1667, 0.5154], ["C", 0.6667, 0.5, 0.5154], ["C", 0.8333, 0.8333, 0.5154], ["C", 0.6667, 1.0, 0.5154], ["C", 0.8333, 0.3333, 0.5154], ["C", 0.0, 0.6667, 0.5154], ["C", 0.0, 0.1667, 0.5154], ["Si", 0.1667, 0.5, 0.4752], ["Si", 0.3333, 0.8333, 0.4752], ["Si", 0.1667, 1.0, 0.4752], ["Si", 0.3333, 0.3333, 0.4752], ["Si", 0.5, 0.6667, 0.4752], ["Si", 0.5, 0.1667, 0.4752], ["Si", 0.6667, 0.5, 0.4752], ["Si", 0.8333, 0.8333, 0.4752], ["Si", 0.6667, 1.0, 0.4752], ["Si", 0.8333, 0.3333, 0.4752], ["Si", 0.0, 0.6667, 0.4752], ["Si", 0.0, 0.1667, 0.4752], ["C", 0.1667, 0.6667, 0.4618], ["C", 0.3333, 0.0, 0.4618], ["C", 0.1667, 0.1667, 0.4618], ["C", 0.3333, 0.5, 0.4618], ["C", 0.5, 0.8333, 0.4618], ["C", 0.5, 0.3333, 0.4618], ["C", 0.6667, 0.6667, 0.4618], ["C", 0.8333, 0.0, 0.4618], ["C", 0.6667, 0.1667, 0.4618], ["C", 0.8333, 0.5, 0.4618], ["C", 0.0, 0.8333, 0.4618], ["C", 0.0, 0.3333, 0.4618], ["Si", 0.1667, 0.6667, 0.4217], ["Si", 0.3333, 0.0, 0.4217], ["Si", 0.1667, 0.1667, 0.4217], ["Si", 0.3333, 0.5, 0.4217], ["Si", 0.5, 0.8333, 0.4217], ["Si", 0.5, 0.3333, 0.4217], ["Si", 0.6667, 0.6667, 0.4217], ["Si", 0.8333, 0.0, 0.4217], ["Si", 0.6667, 0.1667, 0.4217], ["Si", 0.8333, 0.5, 0.4217], ["Si", 0.0, 0.8333, 0.4217], ["Si", 0.0, 0.3333, 0.4217], ["C", 1.0, 0.5, 0.4084], ["C", 0.1667, 0.8333, 0.4084], ["C", 0.0, 0.0, 0.4084], ["C", 0.1667, 0.3333, 0.4084], ["C", 0.3333, 0.6667, 0.4084], ["C", 0.3333, 0.1667, 0.4084], ["C", 0.5, 0.5, 0.4084], ["C", 0.6667, 0.8333, 0.4084], ["C", 0.5, 1.0, 0.4084], ["C", 0.6667, 0.3333, 0.4084], ["C", 0.8333, 0.6667, 0.4084], ["C", 0.8333, 0.1667, 0.4084], ["Si", 1.0, 0.5, 0.3682], ["Si", 0.1667, 0.8333, 0.3682], ["Si", 0.0, 0.0, 0.3682], ["Si", 0.1667, 0.3333, 0.3682], ["Si", 0.3333, 0.6667, 0.3682], ["Si", 0.3333, 0.1667, 0.3682], ["Si", 0.5, 0.5, 0.3682], ["Si", 0.6667, 0.8333, 0.3682], ["Si", 0.5, 1.0, 0.3682], ["Si", 0.6667, 0.3333, 0.3682], ["Si", 0.8333, 0.6667, 0.3682], ["Si", 0.8333, 0.1667, 0.3682], ["C", 0.1667, 0.6667, 0.3548], ["C", 0.3333, 0.0, 0.3548], ["C", 0.1667, 0.1667, 0.3548], ["C", 0.3333, 0.5, 0.3548], ["C", 0.5, 0.8333, 0.3548], ["C", 0.5, 0.3333, 0.3548], ["C", 0.6667, 0.6667, 0.3548], ["C", 0.8333, 0.0, 0.3548], ["C", 0.6667, 0.1667, 0.3548], ["C", 0.8333, 0.5, 0.3548], ["C", 0.0, 0.8333, 0.3548], ["C", 0.0, 0.3333, 0.3548], ["H", 0.1667, 0.6667, 0.3321], ["H", 0.3333, 0.0, 0.3321], ["H", 0.1667, 0.1667, 0.3321], ["H", 0.3333, 0.5, 0.3321], ["H", 0.5, 0.8333, 0.3321], ["H", 0.5, 0.3333, 0.3321], ["H", 0.6667, 0.6667, 0.3321], ["H", 0.8333, 0.0, 0.3321], ["H", 0.6667, 0.1667, 0.3321], ["H", 0.8333, 0.5, 0.3321], ["H", 0.0, 0.8333, 0.3321], ["H", 0.0, 0.3333, 0.3321], ["Si", 0.0023, 0.5051, 0.0017], ["Si", 0.1657, 0.8363, 0.9982], ["Si", 0.0033, 0.006, 0.0005], ["Si", 0.1659, 0.3366, 0.0008], ["Si", 0.3376, 0.6726, 0.0001], ["Si", 0.3338, 0.1711, 0.9988], ["Si", 0.4992, 0.5018, 0.999], ["Si", 0.6687, 0.8368, 0.0], ["Si", 0.5026, 0.0044, 0.9988], ["Si", 0.6684, 0.3388, 0.999], ["Si", 0.8355, 0.671, 0.0001], ["Si", 0.8347, 0.1734, 0.9989], ["C", 0.1701, 0.6725, 0.0128], ["C", 0.3334, 0.0025, 0.0115], ["C", 0.1682, 0.1706, 0.0138], ["C", 0.3346, 0.504, 0.0131], ["C", 0.5031, 0.8379, 0.0137], ["C", 0.5014, 0.3369, 0.0126], ["C", 0.6667, 0.6683, 0.0125], ["C", 0.8347, 0.0053, 0.0123], ["C", 0.6677, 0.1711, 0.0126], ["C", 0.8342, 0.5044, 0.0137], ["C", 0.0018, 0.8374, 0.0134], ["C", 0.0001, 0.3363, 0.0139], ["Si", 0.1675, 0.6682, 0.0533], ["Si", 0.3331, 0.0004, 0.0526], ["Si", 0.167, 0.1671, 0.0536], ["Si", 0.3338, 0.5007, 0.0534], ["Si", 0.5006, 0.8342, 0.0535], ["Si", 0.5003, 0.3339, 0.053], ["Si", 0.6663, 0.6665, 0.0532], ["Si", 0.8334, 0.0012, 0.0532], ["Si", 0.6668, 0.1673, 0.053], ["Si", 0.833, 0.5006, 0.0536], ["Si", 0.0007, 0.834, 0.0534], ["Si", 0.9997, 0.3333, 0.0537], ["C", 0.1667, 0.5, 0.0667], ["C", 0.3333, 0.8333, 0.0667], ["C", 0.1667, 1.0, 0.0667], ["C", 0.3333, 0.3333, 0.0667], ["C", 0.5, 0.6667, 0.0667], ["C", 0.5, 0.1667, 0.0667], ["C", 0.6667, 0.5, 0.0667], ["C", 0.8333, 0.8333, 0.0667], ["C", 0.6667, 1.0, 0.0667], ["C", 0.8333, 0.3333, 0.0667], ["C", 0.0, 0.6667, 0.0667], ["C", 0.0, 0.1667, 0.0667], ["Si", 0.1667, 0.5, 0.107], ["Si", 0.3333, 0.8333, 0.107], ["Si", 0.1667, 1.0, 0.107], ["Si", 0.3333, 0.3333, 0.107], ["Si", 0.5, 0.6667, 0.107], ["Si", 0.5, 0.1667, 0.107], ["Si", 0.6667, 0.5, 0.107], ["Si", 0.8333, 0.8333, 0.107], ["Si", 0.6667, 1.0, 0.107], ["Si", 0.8333, 0.3333, 0.107], ["Si", 0.0, 0.6667, 0.107], ["Si", 0.0, 0.1667, 0.107], ["C", 0.1667, 0.6667, 0.1204], ["C", 0.3333, 0.0, 0.1204], ["C", 0.1667, 0.1667, 0.1204], ["C", 0.3333, 0.5, 0.1204], ["C", 0.5, 0.8333, 0.1204], ["C", 0.5, 0.3333, 0.1204], ["C", 0.6667, 0.6667, 0.1204], ["C", 0.8333, 0.0, 0.1204], ["C", 0.6667, 0.1667, 0.1204], ["C", 0.8333, 0.5, 0.1204], ["C", 0.0, 0.8333, 0.1204], ["C", 0.0, 0.3333, 0.1204], ["Si", 0.1667, 0.6667, 0.1605], ["Si", 0.3333, 0.0, 0.1605], ["Si", 0.1667, 0.1667, 0.1605], ["Si", 0.3333, 0.5, 0.1605], ["Si", 0.5, 0.8333, 0.1605], ["Si", 0.5, 0.3333, 0.1605], ["Si", 0.6667, 0.6667, 0.1605], ["Si", 0.8333, 0.0, 0.1605], ["Si", 0.6667, 0.1667, 0.1605], ["Si", 0.8333, 0.5, 0.1605], ["Si", 0.0, 0.8333, 0.1605], ["Si", 0.0, 0.3333, 0.1605], ["C", 1.0, 0.5, 0.1737], ["C", 0.1667, 0.8333, 0.1737], ["C", 0.0, 0.0, 0.1737], ["C", 0.1667, 0.3333, 0.1737], ["C", 0.3333, 0.6667, 0.1737], ["C", 0.3333, 0.1667, 0.1737], ["C", 0.5, 0.5, 0.1737], ["C", 0.6667, 0.8333, 0.1737], ["C", 0.5, 1.0, 0.1737], ["C", 0.6667, 0.3333, 0.1737], ["C", 0.8333, 0.6667, 0.1737], ["C", 0.8333, 0.1667, 0.1737], ["Si", 1.0, 0.5, 0.2139], ["Si", 0.1667, 0.8333, 0.2139], ["Si", 0.0, 0.0, 0.2139], ["Si", 0.1667, 0.3333, 0.2139], ["Si", 0.3333, 0.6667, 0.2139], ["Si", 0.3333, 0.1667, 0.2139], ["Si", 0.5, 0.5, 0.2139], ["Si", 0.6667, 0.8333, 0.2139], ["Si", 0.5, 1.0, 0.2139], ["Si", 0.6667, 0.3333, 0.2139], ["Si", 0.8333, 0.6667, 0.2139], ["Si", 0.8333, 0.1667, 0.2139], ["C", 0.1667, 0.6667, 0.2273], ["C", 0.3333, 0.0, 0.2273], ["C", 0.1667, 0.1667, 0.2273], ["C", 0.3333, 0.5, 0.2273], ["C", 0.5, 0.8333, 0.2273], ["C", 0.5, 0.3333, 0.2273], ["C", 0.6667, 0.6667, 0.2273], ["C", 0.8333, 0.0, 0.2273], ["C", 0.6667, 0.1667, 0.2273], ["C", 0.8333, 0.5, 0.2273], ["C", 0.0, 0.8333, 0.2273], ["C", 0.0, 0.3333, 0.2273], ["H", 0.1667, 0.6667, 0.2501], ["H", 0.3333, 0.0, 0.2501], ["H", 0.1667, 0.1667, 0.2501], ["H", 0.3333, 0.5, 0.2501], ["H", 0.5, 0.8333, 0.2501], ["H", 0.5, 0.3333, 0.2501], ["H", 0.6667, 0.6667, 0.2501], ["H", 0.8333, 0.0, 0.2501], ["H", 0.6667, 0.1667, 0.2501], ["H", 0.8333, 0.5, 0.2501], ["H", 0.0, 0.8333, 0.2501], ["H", 0.0, 0.3333, 0.2501], ["O", 0.8322, 0.6505, 0.615], ["O", 0.5145, 0.6044, 0.797], ["O", 0.9379, 0.8451, 0.915], ["O", 0.7368, 0.7523, 0.6844], ["O", 0.277, 0.0795, 0.6947], ["O", 0.5078, 0.2756, 0.7418], ["O", 0.1243, 0.83, 0.8384], ["O", 0.8442, 0.1967, 0.9637], ["O", 0.836, 0.3659, 0.7657], ["Sr", 0.8205, 0.7341, 0.7757], ["Al", 0.5365, 0.8652, 0.8789], ["O", 0.0216, 0.0389, 0.6162], ["Sr", 0.9281, 0.8358, 0.8634], ["O", 0.9109, 0.4022, 0.9168], ["O", 0.9802, 0.0257, 0.6847], ["Al", 0.7047, 0.029, 0.7939], ["O", 0.3305, 0.1873, 0.9646], ["Al", 0.1528, 0.3684, 0.7648], ["Al", 0.5203, 0.7852, 0.7189], ["O", 0.5071, 0.9927, 0.9643], ["O", 0.1701, 0.838, 0.617], ["O", 0.1445, 0.528, 0.7707], ["Al", 0.1259, 0.1881, 0.825], ["Al", 0.131, 0.6521, 0.7968], ["Al", 0.817, 0.3569, 0.8026], ["O", 0.7745, 0.5542, 0.7207], ["O", 0.8358, 0.1751, 0.6179], ["O", 0.6778, 0.3865, 0.8135], ["O", 0.1194, 0.2304, 0.789], ["Al", 0.9897, 0.5198, 0.7529], ["O", 0.2619, 0.127, 0.8221], ["Al", 0.6922, 0.4946, 0.844], ["O", 0.2671, 0.3224, 0.9155], ["Sr", 0.5062, 0.141, 0.8472], ["Al", 0.9248, 0.4591, 0.8821], ["O", 0.5114, 0.8068, 0.9149], ["O", 0.171, 0.3356, 0.9661], ["O", 0.0753, 0.8148, 0.6996], ["Al", 0.271, 0.9068, 0.6964], ["O", 0.1931, 0.3677, 0.8382], ["O", 0.8233, 0.5337, 0.8704], ["O", 0.026, 0.9499, 0.7906], ["Al", 0.848, 0.5075, 0.6317], ["O", 0.4087, 0.6598, 0.6952], ["O", 0.5729, 0.05, 0.775], ["Al", 0.819, 0.9168, 0.7038], ["O", 0.4848, 0.4919, 0.9635], ["O", 0.2411, 0.6503, 0.8261], ["O", 0.9411, 0.3261, 0.8624], ["Al", 0.4558, 0.6236, 0.7641], ["O", 0.4995, 0.4842, 0.6173], ["Al", 0.5963, 0.7173, 0.8276], ["O", 0.3587, 0.9598, 0.7309], ["O", 0.3522, 0.6899, 0.965], ["Al", 0.1707, 0.2135, 0.6271], ["O", 0.0041, 0.6649, 0.7729], ["Sr", 0.3701, 0.4509, 0.8743], ["Sr", 0.2162, 0.4103, 0.7007], ["Al", 0.6499, 0.6123, 0.7086], ["O", 0.3866, 0.8869, 0.8683], ["O", 0.432, 0.7704, 0.7527], ["O", 0.6723, 0.8411, 0.6186], ["O", 0.9675, 0.0825, 0.8457], ["Al", 0.3242, 0.335, 0.95], ["O", 0.6711, 0.948, 0.7059], ["Al", 0.3507, 0.1273, 0.7304], ["O", 0.7754, 0.1837, 0.8176], ["O", 0.9976, 0.5008, 0.9671], ["O", 0.8298, 0.0376, 0.7699], ["O", 0.8448, 0.6886, 0.9652], ["Al", 0.0118, 0.0731, 0.7636], ["O", 0.2389, 0.3132, 0.6569], ["Al", 0.9951, 0.8465, 0.9495], ["Sr", 0.6736, 0.0835, 0.6549], ["Sr", 0.4367, 0.3389, 0.7902], ["O", 0.2651, 0.867, 0.7898], ["O", 0.651, 0.2502, 0.6911], ["O", 0.5299, 0.4441, 0.6946], ["Sr", 0.4659, 0.2867, 0.654], ["O", 0.6595, 0.8333, 0.9649], ["Al", 0.1679, 0.9449, 0.8078], ["O", 0.3348, 0.6942, 0.6175], ["Al", 0.0839, 0.9954, 0.7111], ["O", 0.5322, 0.7106, 0.8626], ["Al", 0.6248, 0.3656, 0.7129], ["O", 0.352, 0.88, 0.6676], ["O", 0.9928, 0.5033, 0.6158], ["Al", 0.8426, 0.3554, 0.9509], ["O", 0.7343, 0.6698, 0.8317], ["Sr", 0.6723, 0.6683, 0.9299], ["O", 0.6854, 0.3506, 0.6184], ["O", 0.1426, 0.827, 0.9627], ["Al", 0.5117, 0.8447, 0.9505], ["Al", 0.2256, 0.756, 0.8534], ["O", 0.9208, 0.9172, 0.7338], ["O", 0.6884, 0.0392, 0.8719], ["Al", 0.9427, 0.6172, 0.7], ["Al", 0.4043, 0.9126, 0.7648], ["O", 0.5202, 0.3729, 0.8567], ["Sr", 0.5034, 0.6518, 0.6496], ["O", 0.6882, 0.3495, 0.9644], ["O", 0.4823, 0.9962, 0.6169], ["O", 0.117, 0.593, 0.8749], ["Sr", 0.1664, 0.6413, 0.9312], ["O", 0.019, 0.5267, 0.7165], ["O", 0.6486, 0.8883, 0.8167], ["O", 0.3343, 0.4476, 0.7535], ["O", 0.005, 0.0015, 0.9654], ["O", 0.0407, 0.2513, 0.7382], ["Al", 0.1018, 0.4673, 0.8413], ["Al", 0.324, 0.8439, 0.632], ["Sr", 0.0054, 0.1673, 0.9283], ["O", 0.9852, 0.4876, 0.8166], ["O", 0.886, 0.5766, 0.6653], ["O", 0.1838, 0.0961, 0.743], ["Sr", 0.7743, 0.1758, 0.7341], ["Al", 0.8389, 0.1413, 0.8504], ["O", 0.6037, 0.6869, 0.7377], ["Sr", 0.9494, 0.839, 0.6493], ["O", 0.3072, 0.1684, 0.6152]]}, "structure_after_r2scan": {"lattice_angstrom": [[9.228, 5.328, 0.0], [-9.228, 5.328, 0.0], [0.0, 0.0, 47.075]], "sites_fractional": [["Si", 0.0012, 0.5006, 0.5817], ["Si", 0.1636, 0.8314, 0.5823], ["Si", 0.9942, 0.9973, 0.582], ["Si", 0.1661, 0.3357, 0.5746], ["Si", 0.3331, 0.6701, 0.5827], ["Si", 0.3321, 0.1626, 0.5812], ["Si", 0.502, 0.4944, 0.5842], ["Si", 0.6661, 0.8333, 0.5849], ["Si", 0.4983, 0.9987, 0.5824], ["Si", 0.6688, 0.3312, 0.5827], ["Si", 0.8292, 0.6601, 0.5815], ["Si", 0.8334, 0.1644, 0.5844], ["C", 0.1665, 0.6667, 0.5685], ["C", 0.331, 0.9973, 0.5685], ["C", 0.1647, 0.1658, 0.5687], ["C", 0.3359, 0.5021, 0.57], ["C", 0.5005, 0.8332, 0.5692], ["C", 0.4999, 0.3291, 0.5692], ["C", 0.6643, 0.6648, 0.5698], ["C", 0.8314, 0.9986, 0.5693], ["C", 0.6664, 0.1644, 0.5698], ["C", 0.8327, 0.4967, 0.5678], ["C", 0.9975, 0.832, 0.5695], ["C", 0.9983, 0.3323, 0.5685], ["Si", 0.1668, 0.6674, 0.5287], ["Si", 0.3336, 0.9994, 0.5287], ["Si", 0.166, 0.1662, 0.5277], ["Si", 0.3347, 0.5015, 0.5284], ["Si", 0.5005, 0.8338, 0.5292], ["Si", 0.5011, 0.3327, 0.5291], ["Si", 0.6662, 0.6665, 0.5295], ["Si", 0.8319, 0.9988, 0.5293], ["Si", 0.6663, 0.1657, 0.5294], ["Si", 0.8329, 0.4993, 0.5285], ["Si", 0.999, 0.8327, 0.529], ["Si", 0.9988, 0.3329, 0.528], ["C", 0.1667, 0.5, 0.5154], ["C", 0.3333, 0.8333, 0.5154], ["C", 0.1667, 1.0, 0.5154], ["C", 0.3333, 0.3333, 0.5154], ["C", 0.5, 0.6667, 0.5154], ["C", 0.5, 0.1667, 0.5154], ["C", 0.6667, 0.5, 0.5154], ["C", 0.8333, 0.8333, 0.5154], ["C", 0.6667, 1.0, 0.5154], ["C", 0.8333, 0.3333, 0.5154], ["C", 0.0, 0.6667, 0.5154], ["C", 0.0, 0.1667, 0.5154], ["Si", 0.1667, 0.5, 0.4752], ["Si", 0.3333, 0.8333, 0.4752], ["Si", 0.1667, 1.0, 0.4752], ["Si", 0.3333, 0.3333, 0.4752], ["Si", 0.5, 0.6667, 0.4752], ["Si", 0.5, 0.1667, 0.4752], ["Si", 0.6667, 0.5, 0.4752], ["Si", 0.8333, 0.8333, 0.4752], ["Si", 0.6667, 1.0, 0.4752], ["Si", 0.8333, 0.3333, 0.4752], ["Si", 0.0, 0.6667, 0.4752], ["Si", 0.0, 0.1667, 0.4752], ["C", 0.1667, 0.6667, 0.4618], ["C", 0.3333, 0.0, 0.4618], ["C", 0.1667, 0.1667, 0.4618], ["C", 0.3333, 0.5, 0.4618], ["C", 0.5, 0.8333, 0.4618], ["C", 0.5, 0.3333, 0.4618], ["C", 0.6667, 0.6667, 0.4618], ["C", 0.8333, 0.0, 0.4618], ["C", 0.6667, 0.1667, 0.4618], ["C", 0.8333, 0.5, 0.4618], ["C", 0.0, 0.8333, 0.4618], ["C", 0.0, 0.3333, 0.4618], ["Si", 0.1667, 0.6667, 0.4217], ["Si", 0.3333, 0.0, 0.4217], ["Si", 0.1667, 0.1667, 0.4217], ["Si", 0.3333, 0.5, 0.4217], ["Si", 0.5, 0.8333, 0.4217], ["Si", 0.5, 0.3333, 0.4217], ["Si", 0.6667, 0.6667, 0.4217], ["Si", 0.8333, 0.0, 0.4217], ["Si", 0.6667, 0.1667, 0.4217], ["Si", 0.8333, 0.5, 0.4217], ["Si", 0.0, 0.8333, 0.4217], ["Si", 0.0, 0.3333, 0.4217], ["C", 1.0, 0.5, 0.4084], ["C", 0.1667, 0.8333, 0.4084], ["C", 0.0, 0.0, 0.4084], ["C", 0.1667, 0.3333, 0.4084], ["C", 0.3333, 0.6667, 0.4084], ["C", 0.3333, 0.1667, 0.4084], ["C", 0.5, 0.5, 0.4084], ["C", 0.6667, 0.8333, 0.4084], ["C", 0.5, 1.0, 0.4084], ["C", 0.6667, 0.3333, 0.4084], ["C", 0.8333, 0.6667, 0.4084], ["C", 0.8333, 0.1667, 0.4084], ["Si", 1.0, 0.5, 0.3682], ["Si", 0.1667, 0.8333, 0.3682], ["Si", 0.0, 0.0, 0.3682], ["Si", 0.1667, 0.3333, 0.3682], ["Si", 0.3333, 0.6667, 0.3682], ["Si", 0.3333, 0.1667, 0.3682], ["Si", 0.5, 0.5, 0.3682], ["Si", 0.6667, 0.8333, 0.3682], ["Si", 0.5, 1.0, 0.3682], ["Si", 0.6667, 0.3333, 0.3682], ["Si", 0.8333, 0.6667, 0.3682], ["Si", 0.8333, 0.1667, 0.3682], ["C", 0.1667, 0.6667, 0.3548], ["C", 0.3333, 0.0, 0.3548], ["C", 0.1667, 0.1667, 0.3548], ["C", 0.3333, 0.5, 0.3548], ["C", 0.5, 0.8333, 0.3548], ["C", 0.5, 0.3333, 0.3548], ["C", 0.6667, 0.6667, 0.3548], ["C", 0.8333, 0.0, 0.3548], ["C", 0.6667, 0.1667, 0.3548], ["C", 0.8333, 0.5, 0.3548], ["C", 0.0, 0.8333, 0.3548], ["C", 0.0, 0.3333, 0.3548], ["H", 0.1667, 0.6667, 0.3321], ["H", 0.3333, 0.0, 0.3321], ["H", 0.1667, 0.1667, 0.3321], ["H", 0.3333, 0.5, 0.3321], ["H", 0.5, 0.8333, 0.3321], ["H", 0.5, 0.3333, 0.3321], ["H", 0.6667, 0.6667, 0.3321], ["H", 0.8333, 0.0, 0.3321], ["H", 0.6667, 0.1667, 0.3321], ["H", 0.8333, 0.5, 0.3321], ["H", 0.0, 0.8333, 0.3321], ["H", 0.0, 0.3333, 0.3321], ["Si", 0.0005, 0.5013, 0.0016], ["Si", 0.1648, 0.8324, 0.9984], ["Si", 0.0022, 0.0019, 0.0003], ["Si", 0.1655, 0.334, 0.0009], ["Si", 0.3363, 0.6692, 0.0006], ["Si", 0.3333, 0.1683, 0.999], ["Si", 0.4988, 0.4988, 0.9996], ["Si", 0.6679, 0.8337, 0.0007], ["Si", 0.5018, 0.0011, 0.999], ["Si", 0.6683, 0.3348, 0.9991], ["Si", 0.8341, 0.6677, 0.0006], ["Si", 0.8341, 0.1682, 0.9999], ["C", 0.1684, 0.6687, 0.0128], ["C", 0.3329, 0.9999, 0.0115], ["C", 0.167, 0.1675, 0.0137], ["C", 0.3339, 0.5012, 0.0133], ["C", 0.502, 0.8351, 0.0139], ["C", 0.5015, 0.3339, 0.0127], ["C", 0.6658, 0.6656, 0.0129], ["C", 0.8346, 0.0015, 0.0128], ["C", 0.6668, 0.1674, 0.0129], ["C", 0.8334, 0.5015, 0.0137], ["C", 0.0013, 0.8346, 0.0135], ["C", 0.9999, 0.3338, 0.014], ["Si", 0.1671, 0.6674, 0.0533], ["Si", 0.333, 0.9999, 0.0526], ["Si", 0.1666, 0.1665, 0.0534], ["Si", 0.3336, 0.5002, 0.0534], ["Si", 0.5004, 0.8337, 0.0536], ["Si", 0.5005, 0.3333, 0.053], ["Si", 0.666, 0.6659, 0.0533], ["Si", 0.8335, 0.0005, 0.0533], ["Si", 0.6664, 0.1666, 0.0531], ["Si", 0.8329, 0.5001, 0.0535], ["Si", 0.0007, 0.8337, 0.0534], ["Si", 0.9999, 0.333, 0.0537], ["C", 0.1667, 0.5, 0.0667], ["C", 0.3333, 0.8333, 0.0667], ["C", 0.1667, 1.0, 0.0667], ["C", 0.3333, 0.3333, 0.0667], ["C", 0.5, 0.6667, 0.0667], ["C", 0.5, 0.1667, 0.0667], ["C", 0.6667, 0.5, 0.0667], ["C", 0.8333, 0.8333, 0.0667], ["C", 0.6667, 1.0, 0.0667], ["C", 0.8333, 0.3333, 0.0667], ["C", 0.0, 0.6667, 0.0667], ["C", 0.0, 0.1667, 0.0667], ["Si", 0.1667, 0.5, 0.107], ["Si", 0.3333, 0.8333, 0.107], ["Si", 0.1667, 1.0, 0.107], ["Si", 0.3333, 0.3333, 0.107], ["Si", 0.5, 0.6667, 0.107], ["Si", 0.5, 0.1667, 0.107], ["Si", 0.6667, 0.5, 0.107], ["Si", 0.8333, 0.8333, 0.107], ["Si", 0.6667, 1.0, 0.107], ["Si", 0.8333, 0.3333, 0.107], ["Si", 0.0, 0.6667, 0.107], ["Si", 0.0, 0.1667, 0.107], ["C", 0.1667, 0.6667, 0.1204], ["C", 0.3333, 0.0, 0.1204], ["C", 0.1667, 0.1667, 0.1204], ["C", 0.3333, 0.5, 0.1204], ["C", 0.5, 0.8333, 0.1204], ["C", 0.5, 0.3333, 0.1204], ["C", 0.6667, 0.6667, 0.1204], ["C", 0.8333, 0.0, 0.1204], ["C", 0.6667, 0.1667, 0.1204], ["C", 0.8333, 0.5, 0.1204], ["C", 0.0, 0.8333, 0.1204], ["C", 0.0, 0.3333, 0.1204], ["Si", 0.1667, 0.6667, 0.1605], ["Si", 0.3333, 0.0, 0.1605], ["Si", 0.1667, 0.1667, 0.1605], ["Si", 0.3333, 0.5, 0.1605], ["Si", 0.5, 0.8333, 0.1605], ["Si", 0.5, 0.3333, 0.1605], ["Si", 0.6667, 0.6667, 0.1605], ["Si", 0.8333, 0.0, 0.1605], ["Si", 0.6667, 0.1667, 0.1605], ["Si", 0.8333, 0.5, 0.1605], ["Si", 0.0, 0.8333, 0.1605], ["Si", 0.0, 0.3333, 0.1605], ["C", 1.0, 0.5, 0.1737], ["C", 0.1667, 0.8333, 0.1737], ["C", 0.0, 0.0, 0.1737], ["C", 0.1667, 0.3333, 0.1737], ["C", 0.3333, 0.6667, 0.1737], ["C", 0.3333, 0.1667, 0.1737], ["C", 0.5, 0.5, 0.1737], ["C", 0.6667, 0.8333, 0.1737], ["C", 0.5, 1.0, 0.1737], ["C", 0.6667, 0.3333, 0.1737], ["C", 0.8333, 0.6667, 0.1737], ["C", 0.8333, 0.1667, 0.1737], ["Si", 1.0, 0.5, 0.2139], ["Si", 0.1667, 0.8333, 0.2139], ["Si", 0.0, 0.0, 0.2139], ["Si", 0.1667, 0.3333, 0.2139], ["Si", 0.3333, 0.6667, 0.2139], ["Si", 0.3333, 0.1667, 0.2139], ["Si", 0.5, 0.5, 0.2139], ["Si", 0.6667, 0.8333, 0.2139], ["Si", 0.5, 1.0, 0.2139], ["Si", 0.6667, 0.3333, 0.2139], ["Si", 0.8333, 0.6667, 0.2139], ["Si", 0.8333, 0.1667, 0.2139], ["C", 0.1667, 0.6667, 0.2273], ["C", 0.3333, 0.0, 0.2273], ["C", 0.1667, 0.1667, 0.2273], ["C", 0.3333, 0.5, 0.2273], ["C", 0.5, 0.8333, 0.2273], ["C", 0.5, 0.3333, 0.2273], ["C", 0.6667, 0.6667, 0.2273], ["C", 0.8333, 0.0, 0.2273], ["C", 0.6667, 0.1667, 0.2273], ["C", 0.8333, 0.5, 0.2273], ["C", 0.0, 0.8333, 0.2273], ["C", 0.0, 0.3333, 0.2273], ["H", 0.1667, 0.6667, 0.2501], ["H", 0.3333, 0.0, 0.2501], ["H", 0.1667, 0.1667, 0.2501], ["H", 0.3333, 0.5, 0.2501], ["H", 0.5, 0.8333, 0.2501], ["H", 0.5, 0.3333, 0.2501], ["H", 0.6667, 0.6667, 0.2501], ["H", 0.8333, 0.0, 0.2501], ["H", 0.6667, 0.1667, 0.2501], ["H", 0.8333, 0.5, 0.2501], ["H", 0.0, 0.8333, 0.2501], ["H", 0.0, 0.3333, 0.2501], ["O", 0.8297, 0.6389, 0.6157], ["O", 0.5163, 0.57, 0.7991], ["O", 0.9358, 0.8245, 0.915], ["O", 0.7294, 0.7084, 0.6855], ["O", 0.266, 0.0414, 0.6966], ["O", 0.505, 0.2266, 0.743], ["O", 0.1207, 0.7819, 0.8404], ["O", 0.8436, 0.1858, 0.9649], ["O", 0.8392, 0.3201, 0.7645], ["Sr", 0.8172, 0.6321, 0.7758], ["Al", 0.5369, 0.8288, 0.8796], ["O", 0.0104, 0.0134, 0.6171], ["Sr", 0.9303, 0.8034, 0.8638], ["O", 0.9156, 0.367, 0.9175], ["O", 0.9689, 0.9875, 0.6877], ["Al", 0.7014, 0.9865, 0.7945], ["O", 0.3302, 0.1844, 0.9649], ["Al", 0.1591, 0.3125, 0.7641], ["Al", 0.5104, 0.7341, 0.7207], ["O", 0.5066, 0.9875, 0.9645], ["O", 0.1695, 0.8315, 0.6174], ["O", 0.17, 0.4809, 0.7725], ["Al", 0.1201, 0.1398, 0.824], ["Al", 0.1385, 0.5977, 0.7956], ["Al", 0.8251, 0.32, 0.801], ["O", 0.7681, 0.5101, 0.7218], ["O", 0.8447, 0.1732, 0.6179], ["O", 0.7059, 0.3826, 0.8085], ["O", 0.0943, 0.1643, 0.7876], ["Al", 0.0112, 0.4469, 0.7499], ["O", 0.2481, 0.0728, 0.821], ["Al", 0.6975, 0.4524, 0.8425], ["O", 0.2742, 0.3205, 0.9155], ["Sr", 0.512, 0.0837, 0.8465], ["Al", 0.9279, 0.4118, 0.882], ["O", 0.5136, 0.7897, 0.9162], ["O", 0.1725, 0.3339, 0.966], ["O", 0.0682, 0.7786, 0.7002], ["Al", 0.2649, 0.8706, 0.6975], ["O", 0.1974, 0.3201, 0.8368], ["O", 0.8159, 0.4716, 0.8697], ["O", 0.0038, 0.8699, 0.7927], ["Al", 0.8465, 0.4934, 0.6313], ["O", 0.3973, 0.6196, 0.6957], ["O", 0.5627, 0.0008, 0.777], ["Al", 0.8077, 0.8685, 0.7062], ["O", 0.485, 0.4883, 0.9642], ["O", 0.2451, 0.6038, 0.8269], ["O", 0.9482, 0.2788, 0.8632], ["Al", 0.4442, 0.5703, 0.7661], ["O", 0.4947, 0.4766, 0.6179], ["Al", 0.6028, 0.6842, 0.8288], ["O", 0.3468, 0.9181, 0.7325], ["O", 0.3503, 0.6858, 0.9656], ["Al", 0.1615, 0.163, 0.6307], ["O", 0.0188, 0.6001, 0.7696], ["Sr", 0.3822, 0.4084, 0.872], ["Sr", 0.1739, 0.3969, 0.6941], ["Al", 0.6412, 0.5651, 0.7091], ["O", 0.3841, 0.8413, 0.8683], ["O", 0.4245, 0.7223, 0.7541], ["O", 0.6665, 0.8392, 0.6191], ["O", 0.9627, 0.0383, 0.8448], ["Al", 0.3261, 0.3327, 0.9502], ["O", 0.6595, 0.8976, 0.7079], ["Al", 0.3387, 0.0889, 0.7322], ["O", 0.7693, 0.1461, 0.8179], ["O", 0.9928, 0.4925, 0.9669], ["O", 0.8235, 0.9936, 0.7697], ["O", 0.841, 0.6833, 0.9658], ["Al", 0.9887, 0.9886, 0.7678], ["O", 0.226, 0.2949, 0.6542], ["Al", 0.993, 0.8365, 0.9498], ["Sr", 0.678, 0.0568, 0.6539], ["Sr", 0.4457, 0.2979, 0.7944], ["O", 0.2603, 0.8158, 0.7914], ["O", 0.6542, 0.2103, 0.692], ["O", 0.5247, 0.3957, 0.6958], ["Sr", 0.4797, 0.2797, 0.6519], ["O", 0.6583, 0.8294, 0.9657], ["Al", 0.1593, 0.8879, 0.809], ["O", 0.3328, 0.6845, 0.6175], ["Al", 0.0741, 0.9523, 0.7129], ["O", 0.5394, 0.6748, 0.8649], ["Al", 0.6185, 0.3188, 0.7138], ["O", 0.3464, 0.8496, 0.668], ["O", 0.9955, 0.4974, 0.6158], ["Al", 0.8409, 0.3406, 0.9512], ["O", 0.7334, 0.6296, 0.8345], ["Sr", 0.6673, 0.6651, 0.9308], ["O", 0.684, 0.3413, 0.6179], ["O", 0.141, 0.8191, 0.9631], ["Al", 0.5104, 0.8384, 0.9511], ["Al", 0.2241, 0.7079, 0.8534], ["O", 0.9098, 0.8611, 0.7355], ["O", 0.6851, 0.0057, 0.8724], ["Al", 0.9363, 0.5813, 0.701], ["Al", 0.3955, 0.8649, 0.7653], ["O", 0.5193, 0.3178, 0.8503], ["Sr", 0.5023, 0.6458, 0.65], ["O", 0.6887, 0.3405, 0.9645], ["O", 0.4797, 0.9897, 0.6175], ["O", 0.1178, 0.5471, 0.8751], ["Sr", 0.1659, 0.6203, 0.9312], ["O", 0.0285, 0.5003, 0.7138], ["O", 0.6564, 0.8599, 0.8204], ["O", 0.3436, 0.3862, 0.7578], ["O", 0.0025, 0.9933, 0.9652], ["O", 0.0368, 0.2747, 0.7365], ["Al", 0.1066, 0.4203, 0.8412], ["Al", 0.3228, 0.8338, 0.632], ["Sr", 0.0061, 0.1657, 0.9285], ["O", 0.9922, 0.439, 0.8163], ["O", 0.8776, 0.5474, 0.666], ["O", 0.1668, 0.0502, 0.745], ["Sr", 0.7534, 0.1248, 0.7344], ["Al", 0.8352, 0.0972, 0.8498], ["O", 0.5897, 0.6338, 0.7382], ["Sr", 0.9506, 0.8096, 0.6513], ["O", 0.3054, 0.1506, 0.6156]]}, "definitions": "The barrier for holes is the channel's valence edge less the insulator's, and that for electrons is the insulator's conduction edge less the channel's. By our own rule, the glass's valence edge passes over one filled level for every 20 anions, which in oxides usually puts it 0.2 to 0.7 eV under the highest, and with nitrogen can put it further. Its conduction edge passes over up to as many empty levels that are spread over fewer than ten atoms.", "run_times": ["r²SCAN and HSE06 on the channel's crystal (8 atoms): 8 s on 16 vCPUs (Intel Xeon).", "melt, quench and vibrations of the glass with PET-MAD, 6 runs (115 atoms): 1,090 to 1,220 s each on 4 vCPUs (Intel Xeon).", "r²SCAN relaxation of the glass in the DFT code, 6 runs (115 atoms): 148 to 572 s each on 16 vCPUs (Intel Xeon).", "levels of the glass in the DFT code, once with HSE06 and twice with dielectric-dependent PBE0, 6 runs (115 atoms): 304 to 1,011 s each on 16 vCPUs (Intel Xeon).", "melt and quench of the insulator on the channel with PET-MAD, 10 runs (288 atoms): 1,109 to 3,029 s each on 16 vCPUs (AMD EPYC, Intel Xeon).", "r²SCAN relaxation of the stack in the DFT code, 10 runs (384 atoms): 246 to 637 s each on 16 vCPUs (Intel Xeon)."]}